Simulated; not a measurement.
{"formula": "Lu2TiO5", "space_group": "Cmcm", "property": "Bader charges", "method": {"name": "r²SCAN, with Bader's analysis of the density", "program": "our DFT code", "known_error": "In our tests on over 100 crystals, our DFT code's and VASP's mean charges of an element differed by 0.01 e in the median, and by about 0.3 e at most, in perchlorates, where our DFT code's match a calculation with all the electrons."}, "notes": ["Sites are numbered by element in the order of the structure's list, and are given only where an element's atoms differ by 0.05 e or more.", "A Bader charge is not an oxidation state: in a salt it's usually smaller, and in an alloy it also counts how the atoms share the space.", "Our own script averages the atoms' charges, and gives any maximum of the density on a bond between two like atoms of a non-metal or metalloid to those atoms.", "The remaining notes are on the crystal's structure and ground state.", "In a wide-gap oxide of Ti, V, Nb, Ta, Mo or W, the gap in r²SCAN is typically 0 to 15% below the measured edge of absorption, by our tests."], "caution": "The crystal's structure or ground state is in some doubt; see the notes after the results.", "values": {"mean_charges_e": {"Lu": 2.19, "Ti": 2.35, "O": -1.35}, "charges_of_unlike_sites_e": {"O1": -1.34, "O2": -1.29, "O3": -1.4}, "mean_basin_volumes_Å3": {"Lu": 12.4, "Ti": 7.3, "O": 15.7}}, "structure": {"cell": {"a": 4.001, "b": 10.754, "c": 10.31}, "sites": [["Lu", "8f", 0, 0.1428, 0.0691], ["Ti", "4c", 0, 0.8278, 0.25], ["O", "4c", 0, 0.2734, 0.25], ["O", "8f", 0, 0.0501, 0.6226], ["O", "8f", 0, 0.292, 0.5904]], "relaxed_in": "r²SCAN", "starting_structure": "a calculated one from the Materials Project"}, "ground_state": {"method": "r²SCAN", "program": "our DFT code", "energy_above_hull_meV_per_atom": 64, "magnetic_order": "none"}, "notes_on_the_results": {"notes": ["The remaining notes are on the crystal's structure and ground state.", "The crystal lies 64 meV per atom above another structure of this formula, one from the Materials Project in space group Pnma."]}, "run_times": {"this_property": ["Our DFT code, r²SCAN single point with Bader charges (16 atoms, 180 k-points): 26 s on 4 vCPUs (AMD EPYC)."]}}